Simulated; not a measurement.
{"property": "core-level binding energies and their shifts (XPS)", "surface": "AlN(0001), with three F for every four top Al atoms", "species": "The face's own top atoms, with nothing added.", "structure_from": "r²SCAN+rVV10 in our DFT code relaxed it.", "series": ["Core levels of F-ended (0001) faces of semiconductors, changing the compound", "Core levels of AlN(0001), changing how the surface is ended"], "slab": "The slab was cut from the bulk crystal, with 4 bilayers, and H on three in four of the back's N atoms, which fills its bands. The lowest 2 bilayers and those H are held. The top's arrangement is the lowest in DFT of several that annealing with the learned potential PET-MAD-S proposed. Here its cell has 48 N, 48 Al, 9 H and 9 F in all, on 1.00 nm². The slab is undoped, so the field of the crystal's spontaneous polarisation isn't screened by carriers. Its lowest empty level lies at its back, which narrows its gap and can take an adsorbate's electron. In the pattern that was calculated for this cell, two F in three lean into uneven bridges.", "definition": "A binding energy is the energy that takes one electron out of that atom's core shell, with the other electrons relaxed and the nuclei held, as in the main line of an X-ray photoelectron spectrum (XPS). It counts from the clean face's vacuum level, with the substrate's own lines held where they are on the clean face, as spectra are aligned in practice. A measured spectrum counts from the sample's Fermi level, and so lies several eV lower, so it's the distances between the lines here, the substrate's included, that compare with one. A shift is this line less the other, so that a positive one is a higher binding energy. Its initial-state part is the change in the depth of the shell's Kohn–Sham level without a hole, and its final-state part is the rest, which is negative where the hole is better screened. Satellites, multiplets and vibrations are left out.", "method": "Plane-wave PAW DFT in VASP 6.6.1, in r²SCAN, HSE06 and PBEsol, all on that one structure, with a cutoff of 450 eV, real-space projectors, Gaussian smearing of 0.05 eV, the Γ point, and the Coulomb kernel cut off across the vacuum. The PAW files are N_GW, Al_GW, H and F. Each energy is the difference of two self-consistent total energies, with and without the hole (ΔSCF). The hole is spherical and has no spin, and the rest of the core is frozen. The runs have no spin. The electron leaves the slab. Our own classical correction turns the thin slab, with a hole in every cell, into a thick solid with one hole. It treats the hole as a charge in a layered dielectric (after Komsa and Pasquarello, Phys. Rev. Lett. 110, 095505, 2013), whose permittivity is the slab's own answer to a field in r²SCAN. With a hole the bands' fillings are held, with few or no empty bands, so VASP's warnings of too few bands and of their order are expected. The energy is minimised until a step gains under 3 meV, or for at most 16 steps (twice, if those still gain over 30), in PBEsol from the ground state's orbitals, and then in each other functional from the last one's. That aims at the state which grows out of the ground state, though where the hole pulls an empty level down, electrons can drift into it. Charges are Bader's, from critic2, and count the hole's own. They're only a rough guide to a shift, since a hole makes its atom's basin swell, and the border between two atoms of one element moves easily. A bond here is a distance within about 0.4 Å of the sum of two covalent radii.", "scale": "The calculation gives only differences, so each functional is made to match one measured line of each element, which no shift depends on: F 1s at 694.31 eV in HF gas (as given by Beach, 1985); Al 2p3/2 at 72.7 eV from the Fermi level in aluminium (as given by Preobrajenski et al., 2021), with HSE06 made to match r²SCAN on AlCl3 gas instead; N 1s at 405.52 eV in NH3 gas (as given by Jana and Herbert, 2023). ", "known_errors": "Our lab check was on OH, water and small molecules on oxides, half of them on TiO₂. r²SCAN missed 14 measured shifts between two lines of one element in one sample by 0.30 eV on average, or 11% of their mean size (HSE06 by 0.31 eV and PBEsol by 0.29 eV), and by 1.1 at most, and had the right sign in 14 of the 14 of 0.2 eV or more. It missed 4 distances between lines of unlike elements by 0.34 eV on average, or 0.16% (HSE06 by 0.26 eV and PBEsol by 0.53 eV), and by 0.5 at most. That met our own marks. It had no case like this one, with such a species on this sort of substrate, so these values' errors may be larger. The scale of Al is set in a metallic crystal, and carries over to other materials less well. On such scales r²SCAN's binding energies of gases were off from measurements by -0.1 to +0.1 eV for Sn, -1.2 to -0.3 eV for Ti, -1.1 to -0.3 eV for Cr, +0.3 to +0.4 eV for Fe and +0.2 to +0.9 eV for Co (at most 0.3%), and no other element was tested. A distance between such a line and another element's has that error too, and shifts between like compounds should be surer. On the molecules by which we chose the PAW files, r²SCAN's shifts differed on average from those of all-electron PySCF, whose whole core relaxes, by 0.03 eV for F (3%; 8 molecules; 0.01 eV in the final-state part alone), 0.15 eV for Al (6%; 6 molecules; 0.09 eV in the final-state part alone) and 0.04 eV for N (1%; 8 molecules; 0.02 eV in the final-state part alone). In tests on a few insulators and semiconductors, a line moved by 0.03 eV on average and 0.16 at most with the holes twice as far apart, at the same coverage (21 holes, in PBEsol); by 0.03 eV on average and 0.10 at most with a thicker slab (9 holes, in PBEsol); by 0.01 eV on average and 0.08 at most with a finer k-mesh (15 holes, in PBEsol); by 0.03 eV on average and 0.13 at most with a cutoff of 600 eV and exact projectors (9 holes, in r²SCAN). Between our thin slabs of one compound, the distance of the substrate's own lines from each other varies by up to about 0.4 eV (0.7 in SrTiO₃). A line also depends on its structure: bonds 0.02 Å shorter moved one molecule's Hf 4f by 0.22 eV.", "substrate": {"about": "Its own lines are of a hole on one atom near the clean slab's middle, which is only 5 Å under its outermost atoms, moved by their initial-state shifts to the mean of that element's atoms there.", "doubt": "This polar slab has a field of its own, which tilted the inner levels by about 0.38 eV a bilayer in a PBEsol test of one ending. That lowers the top's lines against the substrate's own by roughly 0.55 eV, which isn't taken out, and can be most of a shift.", "binding_energy_eV": {"Al 2p3/2": {"r²SCAN": 80.04, "HSE06": 80.06, "PBEsol": 79.88}, "N 1s": {"r²SCAN": 403.33, "HSE06": 403.48, "PBEsol": 403.47}}, "standard_deviation_of_those_atoms'_levels_in_r²SCAN_eV": {"Al": 0.25, "N": 0.09}, "electronic_permittivity_in_the_slab's_middle_in_r²SCAN": 4.3}, "lines": [{"line": "F 1s", "atom": "F1", "which_is": "F bonded to Al", "atoms_like_it_with_itself": 3, "bond_lengths_ang": {"Al": [1.67]}, "height_over_the_clean_face's_outermost_heavy_atom_ang": 0.0, "binding_energy_eV": {"r²SCAN": 690.78, "HSE06": 690.74, "PBEsol": 690.73}, "in_r²SCAN": {"bader_charge_without_and_with_the_hole_e": [-0.87, -0.01], "correction_for_the_hole's_images_already_included_eV": 3.21}}, {"line": "Al 2p3/2", "atom": "Al2", "which_is": "Al bonded to 3 N and 2 F", "atoms_like_it_with_itself": 3, "bond_lengths_ang": {"N": [1.87, 1.95, 1.95], "F": [2.1, 2.13]}, "height_over_the_clean_face's_outermost_heavy_atom_ang": -1.7, "binding_energy_eV": {"r²SCAN": 81.33, "HSE06": 81.39, "PBEsol": 81.08}, "shifts": [{"from": "the substrate's own line", "eV": {"r²SCAN": 1.29, "HSE06": 1.33, "PBEsol": 1.2}, "initial-state_part_in_r²SCAN_eV": 1.01, "final-state_part_in_r²SCAN_eV": 0.28}], "in_r²SCAN": {"bader_charge_without_and_with_the_hole_e": [2.44, 2.67], "correction_for_the_hole's_images_already_included_eV": 2.91}}, {"line": "N 1s", "atom": "N3", "which_is": "N bonded to 4 Al", "atoms_like_it_with_itself": 5, "bond_lengths_ang": {"Al": [1.82, 1.87, 1.87, 1.87]}, "height_over_the_clean_face's_outermost_heavy_atom_ang": -2.5, "binding_energy_eV": {"r²SCAN": 402.88, "HSE06": 403.04, "PBEsol": 403.05}, "shifts": [{"from": "the substrate's own line", "eV": {"r²SCAN": -0.45, "HSE06": -0.45, "PBEsol": -0.42}, "initial-state_part_in_r²SCAN_eV": -0.73, "final-state_part_in_r²SCAN_eV": 0.28}], "in_r²SCAN": {"bader_charge_without_and_with_the_hole_e": [-2.37, -1.74], "range_of_the_like_atoms'_initial-state_shifts_from_this_one_eV": [0.0, 0.11], "correction_for_the_hole's_images_already_included_eV": 2.88}}, {"line": "N 1s", "atom": "N4", "which_is": "N bonded to 4 Al", "atoms_like_it_with_itself": 7, "bond_lengths_ang": {"Al": [1.91, 1.93, 1.94, 1.95]}, "height_over_the_clean_face's_outermost_heavy_atom_ang": -2.2, "binding_energy_eV": {"r²SCAN": 403.39, "HSE06": 403.55, "PBEsol": 403.53}, "shifts": [{"from": "the substrate's own line", "eV": {"r²SCAN": 0.06, "HSE06": 0.07, "PBEsol": 0.06}, "initial-state_part_in_r²SCAN_eV": 0.05, "final-state_part_in_r²SCAN_eV": 0.01}], "in_r²SCAN": {"bader_charge_without_and_with_the_hole_e": [-2.36, -1.75], "range_of_the_like_atoms'_initial-state_shifts_from_this_one_eV": [-0.19, 0.01], "correction_for_the_hole's_images_already_included_eV": 2.89}}, {"line": "F 1s", "atom": "F5", "which_is": "F bonded to 2 Al", "atoms_like_it_with_itself": 6, "bond_lengths_ang": {"Al": [1.84, 2.12]}, "height_over_the_clean_face's_outermost_heavy_atom_ang": -0.5, "binding_energy_eV": {"r²SCAN": 692.13, "HSE06": 692.06, "PBEsol": 692.04}, "in_r²SCAN": {"bader_charge_without_and_with_the_hole_e": [-0.9, -0.07], "correction_for_the_hole's_images_already_included_eV": 3.09}}, {"line": "Al 2p3/2", "atom": "Al6", "which_is": "Al bonded to F and 3 N", "atoms_like_it_with_itself": 3, "bond_lengths_ang": {"F": [1.67], "N": [1.91, 1.93, 1.93]}, "height_over_the_clean_face's_outermost_heavy_atom_ang": -1.7, "binding_energy_eV": {"r²SCAN": 80.08, "HSE06": 80.1, "PBEsol": 79.89}, "shifts": [{"from": "the substrate's own line", "eV": {"r²SCAN": 0.04, "HSE06": 0.04, "PBEsol": 0.01}, "initial-state_part_in_r²SCAN_eV": -0.39, "final-state_part_in_r²SCAN_eV": 0.43}], "in_r²SCAN": {"bader_charge_without_and_with_the_hole_e": [2.43, 2.75], "correction_for_the_hole's_images_already_included_eV": 2.97}}, {"line": "Al 2p3/2", "atom": "Al7", "which_is": "Al bonded to F and 3 N", "atoms_like_it_with_itself": 6, "bond_lengths_ang": {"F": [1.84], "N": [1.85, 1.87, 1.91]}, "height_over_the_clean_face's_outermost_heavy_atom_ang": -1.8, "binding_energy_eV": {"r²SCAN": 80.69, "HSE06": 80.72, "PBEsol": 80.48}, "shifts": [{"from": "the substrate's own line", "eV": {"r²SCAN": 0.65, "HSE06": 0.67, "PBEsol": 0.6}, "initial-state_part_in_r²SCAN_eV": 0.31, "final-state_part_in_r²SCAN_eV": 0.34}], "in_r²SCAN": {"bader_charge_without_and_with_the_hole_e": [2.44, 2.74], "correction_for_the_hole's_images_already_included_eV": 2.91}}], "agreement_of_the_functionals": {"shifts_whose_sign_they_agree_on": 3, "shifts_whose_sign_they_disagree_on": 0, "other_shifts_within_0.1_eV_of_zero_in_one_or_more": 2, "their_mean_span": "0.05 eV, or 11% of the shifts' mean size"}, "structure": {"about": "In Å, with z along the outward normal. The atoms with lines are numbered, and the slab's nearest atoms follow.", "cell_ang": [[10.752, 0.0, 0.0], [-5.376, 9.311, 0.0], [0.0, 0.0, 21.0]], "atoms": ["F1 0.00 0.00 0.00", "Al2 0.10 -3.31 -1.68", "N3 -3.24 0.00 -2.51", "N4 -5.99 -1.54 -2.24", "F5 -3.82 1.35 -0.49", "Al6 0.20 0.00 -1.66", "Al7 -2.55 1.58 -1.80", "Al -3.33 0.00 -4.33", "N -3.36 3.10 -2.48", "N -0.74 -4.77 -2.51", "Al -2.55 -1.59 -1.80", "Al -4.92 -0.01 -1.68", "N 2.01 0.00 -2.26", "N -0.69 1.62 -2.23", "Al -5.09 -3.16 -1.80", "N -0.69 -1.62 -2.23", "Al -7.83 -1.58 -1.66", "Al -6.04 -1.54 -4.18", "N 1.96 -3.16 -2.24", "F 0.73 -4.93 -0.49", "F -1.63 -3.59 -0.48", "F -3.82 -1.36 -0.49", "F -1.63 3.58 -0.49", "Al 0.29 -6.15 -1.80", "N -0.61 -7.78 -2.23", "F -7.73 -1.75 0.00", "Al -2.45 -4.57 -1.80", "N -2.43 -1.57 -4.88", "N -2.44 1.56 -4.88", "Al -2.45 4.57 -1.80", "N -5.16 0.00 -4.84"]}, "run_times": ["the ground state of a slab in VASP, in PBEsol and then r²SCAN and then HSE06, with its answer to a field (114 atoms): 971 s on 16 vCPUs (AMD EPYC).", "a core hole of a slab in VASP, in PBEsol and then r²SCAN and then HSE06, 9 runs (114 atoms): 413 to 616 s each on 16 vCPUs (AMD EPYC, Intel Xeon)."]}